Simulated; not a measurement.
{"step": "RuO(OH)* → RuO2* + H*", "face": "Ru(10-11)", "about": "Part of a network of reactions for the thermal atomic layer deposition of Ru on itself. The slab was cut from the crystal at rev-vdW-DF2's lattice (a = 2.711, c = 4.276 Å), and is 6.5 Å thick, with its lowest 50% of atoms held. In rev-vdW-DF2 its surface energy is 10% above that of the lowest face that was tried, (0001). In rev-vdW-DF2's tests of this slab with Cl, CO and an adatom, a finer k-mesh than the energies' moved an energy of adsorption by up to 0.02 eV (1.0%), a wider cell (where the site was the same) by 0.008 eV (0.4%), and more held layers by 0.09 eV (4.8%), where the percentages are of those energies' mean size.", "method": "Plane-wave PAW DFT in our DFT code. rev-vdW-DF2 made the structures and vibrations, from starts that learned potentials proposed, and r²SCAN+rVV10, optB88-vdW and RPBE are single points on those structures. optB88-vdW is close kin to rev-vdW-DF2, so their agreement shows little, and RPBE has no dispersion, so it binds large fragments too weakly. A star marks what is adsorbed. Each fragment is alone in its cell on a clean face, where a film that grows is crowded and rough. Energies are electronic, with no zero-point energy unless they say so. The slab is Ru56, with its lowest 28 atoms held, in a cell of 0.93 nm² by 22.5 Å, with a dipole correction. Its k-mesh is 2×2 shifted for structures and 3×3 for energies, which are extrapolated from a Gaussian smearing of 0.2 eV. Each energy had a search for lower electronic states. rev-vdW-DF2's also tested for a magnet, and the other methods have spin only where it found one. Wavenumbers are with the slab held still, so by the reduced mass the stretch of a bond to one of its atoms is too low, by up to about half where that atom is much the lighter. Reactants and products are each at their lowest found, and apart, from runs that aren't among those timed here. Atoms count as bonded within 1.22 times the sum of their covalent radii plus 0.1 Å, and hollows of different stacking aren't told apart.", "search": "The learned potential PET-MAD began 18 scans and 40 guesses with the bonds half made, and refined the lowest, which it also tried at 24 other places. Another learned potential climbed from 32 copies of the lowest tops. DFT tried 3 of the lowest paths, and a lower one may exist. Moves between sites and conformers are taken to be faster than the step. One calculator jumped between all these structures, which is the likely cause of any warning on its trajectory's energy.", "known_errors": ["Against 15 barriers of small molecules on Ru, Rh, Ir and NiAl, derived from measurements (three are those of functionals that match molecular beams, one of them RPBE), the mean absolute error was 0.41 eV (46% of the mean size) in rev-vdW-DF2, 0.50 (55%) in r²SCAN+rVV10, 0.35 (39%) in optB88-vdW and 0.16 (18%) in RPBE. On average rev-vdW-DF2 put the 7 from the gas 0.56 eV (77%) too low, the 5 splittings on the surface 0.29 eV (31%) too low and the 3 recombinations 0.28 eV (22%) too high. In rev-vdW-DF2, 29 differences between them of over 0.2 eV (0.87 on average) were 58% off, and 86% had the right sign. So rev-vdW-DF2 missed our pass mark (0.2 eV and 25%, with differences under 50% off and 85% right in sign). RPBE met it. Trends between faces are barely tested. No measured case had a halogen, a precursor or a large ligand, or was on Mo or a silicide.", "In all 26 whole reactions that were checked against tabulated enthalpies (of metal halides, carbonyls and RuO₄), all four methods put the way from the gaseous precursor to the film too far uphill, by a mean 1.6 to 1.9 eV a molecule (47% to 57% of the mean size). Their spread doesn't show this error, and how it's shared among the steps is unknown.", "A random 162 steps were searched again on PET-MAD alone, about three times as hard and from another seed. In rev-vdW-DF2 its top was over 0.1 eV lower (about 14% of a typical barrier) in 24, and that much higher in 11. Only 10 of the lower ones were converged saddles that lead to the products, and those were at most 0.5 eV lower.", "As a test of the program alone, VASP made r²SCAN+rVV10 single points on the same structures for 1099 steps of smaller fragments without spin. Its barriers differed from our DFT code's by a mean 0.004 eV (0.6% of their mean size), and by at most 0.03."], "outcome": "The top is a saddle that was converged on DFT's forces, with a negative curvature along its mode. DFT relaxations from its two sides gave the structures before and after it. Those could stop at 0.05 eV/Å, so either may be a shelf and no true minimum.", "top_above_the_reactants_eV": {"rev-vdW-DF2": 0.92, "r²SCAN+rVV10": 1.0, "optB88-vdW": 1.0, "RPBE": 1.01, "range": "0.09 eV, 9% of their mean size (0.08 eV without RPBE)"}, "reaction_energy_eV": {"rev-vdW-DF2": -0.35, "r²SCAN+rVV10": -0.42, "optB88-vdW": -0.27, "RPBE": -0.21, "range": "0.21 eV, 67% of their mean size (0.15 eV without RPBE)", "signs": "agree"}, "rates": {"about": "By transition-state theory, at kT/h over the highest in free energy of the top and the two sides, with no tunnelling, diffusion or count of equivalent paths. Where two fragments meet, a constant is per site, and is to be multiplied by both coverages. The adsorbate's atoms vibrate harmonically on a rigid slab, with imaginary modes and those under 50 cm⁻¹ raised to that, which understates the entropy of what is loosely bound.", "°C": [200, 300, 400], "forward": {"rev-vdW-DF2_zero_point_change_to_the_top_eV": -0.21, "rev-vdW-DF2_prefactor_over_the_top_at_300_°C_per_s": "9.1e+12", "log10_rate_constant_per_s": {"rev-vdW-DF2": [5.4, 6.8, 7.8], "r²SCAN+rVV10": [4.5, 6.0, 7.1], "optB88-vdW": [4.5, 6.1, 7.2], "RPBE": [4.4, 6.0, 7.1], "range": [1.0, 0.8, 0.7], "range_without_RPBE": [0.9, 0.8, 0.7]}}, "backward": {"rev-vdW-DF2_zero_point_change_to_the_top_eV": -0.09, "rev-vdW-DF2_prefactor_over_the_top_at_300_°C_per_s": "1.9e+13", "log10_rate_constant_per_s": {"rev-vdW-DF2": [0.7, 2.9, 4.5], "r²SCAN+rVV10": [-1.0, 1.6, 3.4], "optB88-vdW": [0.6, 2.9, 4.5], "RPBE": [1.2, 3.3, 4.9], "range": [2.2, 1.7, 1.5], "range_without_RPBE": [1.7, 1.3, 1.1]}}}, "in_rev-vdW-DF2": {"apart": {"RuO(OH)*": "Ru to 4 Ru; O to 1 Ru; O to 2 Ru", "RuO2*": "Ru to 4 Ru; O to 2 Ru (×2)", "H*": "H to 3 Ru"}, "along_the_path": {"before": {"eV_against_the_top_on_the_structures_mesh": -0.79, "parting_O2–H3_Å": 0.98, "bonded": "Ru to 4 Ru; O to 1 Ru; O to 2 Ru"}, "top": {"eV_against_the_top_on_the_structures_mesh": 0.0, "parting_O2–H3_Å": 1.38, "bonded": "Ru to 4 Ru; O to 1 Ru; H to 1 Ru; O to 2 Ru"}, "after": {"eV_against_the_top_on_the_structures_mesh": -0.89, "parting_O2–H3_Å": 3.12, "bonded": "Ru to 4 Ru; O to 1 Ru; H to 3 Ru; O to 2 Ru"}}, "at_the_top": {"bonds_to_the_slab_Å": {"Ru1–Ru(s)": [2.5, 2.53, 2.54, 2.62], "O2–Ru(s)": [2.02], "H3–Ru(s)": [1.91], "O4–Ru(s)": [2.02, 2.07]}, "own_bonds_Å": {"Ru1–O2": 1.94, "Ru1–O4": 2.0}, "bader_charge_e": -1.02, "bader_charges_e": {"Ru1": 0.56, "O2": -0.85, "H3": 0.15, "O4": -0.89}, "work_function_eV": {"clean": 5.2, "with_it": 5.24}, "d_band_centre_of_the_bonded_atoms_when_clean_eV": -1.38, "largest_move_of_a_slab_atom_Å": 0.17, "wavenumbers_cm-1": "1372i 122 144 194 227 259 343 404 433 498 605 915", "structure_Å": "Ru1 0.00 0.00 1.53; O2 -1.77 0.65 1.99; H3 -2.70 -0.09 1.30; O4 1.88 -0.68 1.47; Ru(s) 1.06 1.37 -0.28; Ru(s) 1.10 -1.49 -0.21; Ru(s) -1.57 1.42 0.13; Ru(s) -1.56 -1.50 0.05; Ru(s) -3.79 -0.06 -0.27; Ru(s) 3.29 -0.06 0.07"}}, "run_times": ["a search for a fragment's poses with the learned potential PET-MAD (60 atoms): 389 s on 16 vCPUs (Intel Xeon).", "a search for a step's saddles with the learned potential PET-MAD (60 atoms): 583 s on 16 vCPUs (AMD EPYC).", "rev-vdW-DF2 search for a saddle and its ends in our DFT code, with the learned potential PET-MAD choosing the steps, 2 runs (60 atoms): 280 to 925 s each on 16 vCPUs (AMD EPYC, Intel Xeon).", "rev-vdW-DF2 relaxation of a slab in our DFT code (56 atoms): 27 s on 16 vCPUs (AMD EPYC).", "rev-vdW-DF2 single point on a slab in our DFT code, with a search for lower electronic states, 3 runs (56 to 60 atoms): 19 to 422 s each on 16 vCPUs (AMD EPYC, Intel Xeon).", "r²SCAN+rVV10 single point on a slab in our DFT code, with a search for lower electronic states, 2 runs (56 to 60 atoms): 129 to 134 s each on 16 vCPUs (AMD EPYC).", "optB88-vdW single point on a slab in our DFT code, with a search for lower electronic states, 2 runs (56 to 60 atoms): 42 to 45 s each on 16 vCPUs (AMD EPYC).", "RPBE single point on a slab in our DFT code, with a search for lower electronic states, 2 runs (56 to 60 atoms): 46 to 65 s each on 16 vCPUs (AMD EPYC, Intel Xeon).", "searches for saddles and their ends with a learned potential, and not DFT (60 atoms): 18 s on one shared H100.", "rev-vdW-DF2 force constants of an adsorbate by finite differences in our DFT code (60 atoms): 228 s on 16 vCPUs (AMD EPYC)."]}